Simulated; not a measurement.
{"formula": "Tl3CeBi2S6", "space_group": "C2/m", "property": "Bader charges", "method": {"name": "r²SCAN+rVV10, with Bader's analysis of the density", "program": "our DFT code", "known_error": "In our tests on over 100 crystals, our DFT code's and VASP's mean charges of an element differed by 0.01 e in the median, and by about 0.3 e at most, in perchlorates, where our DFT code's match a calculation with all the electrons."}, "notes": ["A Bader charge is not an oxidation state: in a salt it's usually smaller, and in an alloy it also counts how the atoms share the space.", "Our own script averages the atoms' charges, and gives any maximum of the density on a bond between two like atoms of a non-metal or metalloid to those atoms.", "The values leave out spin–orbit coupling.", "The remaining notes are on the crystal's structure and ground state.", "r²SCAN leaves the 4f electron of trivalent Ce at the Fermi level, which can make an insulator a metal. A partly filled 4f shell has several states in r²SCAN, and a calculation can end in one that is up to 0.1 eV per atom above the lowest.", "Beside the open 4f shell of trivalent Ce, Eu or Yb, the gap in r²SCAN+rVV10 usually opens at the 4f levels, and was 4 to 8 times too narrow in our tests on five oxides.", "With spin–orbit coupling a gap in r²SCAN+rVV10 is usually too narrow, so it needn't be nearer the real one than the gap without.", "r²SCAN+rVV10 can choose the wrong magnetic order, or give one to a crystal that really has none."], "caution": "The crystal's structure or ground state is in some doubt; see the notes after the results.", "values": {"mean_charges_e": {"Tl": 0.6, "Ce": 1.86, "Bi": 1.36, "S": -1.06}, "mean_basin_volumes_Å3": {"Tl": 30.0, "Ce": 20.5, "Bi": 22.1, "S": 28.6}}, "structure": {"cell": {"a": 7.154, "b": 12.386, "c": 7.745, "beta": 107.92}, "sites": [["Tl", "2a", 0, 0, 0], ["Tl", "4g", 0, 0.3339, 0], ["Ce", "2d", 0, 0.5, 0.5], ["Bi", "4h", 0, 0.1664, 0.5], ["S", "4i", 0.2334, 0, 0.7086], ["S", "8j", 0.2384, 0.3322, 0.711]], "relaxed_in": "r²SCAN+rVV10", "starting_structure": "a calculated one from the Alexandria database"}, "ground_state": {"method": "r²SCAN+rVV10", "program": "our DFT code", "energy_above_hull_meV_per_atom": 0, "magnetic_order": "ferromagnetic", "kind_of_order_is_decided_in_this_method": false}, "notes_on_the_results": {"notes": ["The remaining notes are on the crystal's structure and ground state.", "The magnetic order is undecided, since the lowest states are too close to rank with confidence. The spins lie 7.2 Å or more apart and hardly couple, so they would be paramagnetic at all but the lowest temperatures."]}, "run_times": {"this_property": ["Our DFT code, r²SCAN+rVV10 single point with Bader charges (12 atoms, 162 k-points, spin-polarised): 3.5 min on 16 vCPUs (Intel Xeon)."]}}